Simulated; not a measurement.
{"series": "β-Hydride elimination from NiPr2 in Ti(NiPr2)Z3, in the gas", "what_changes": "the ligand Z, which stays", "about": "These values are gathered from the members' own records, and the series may have further members that aren't given here. A pair of members is compared in the methods that have both. The methods disagree on it if two put it in opposite orders, each by more than any stated margin, and it's otherwise too close to tell if one is within that margin. Signs are counted likewise. A percentage is null where the mean size is within the margin. Agreement between methods doesn't show that they're right.", "quantities": [{"quantity": "the reaction's enthalpy at 298 K, in kJ/mol", "methods_and_checks": ["Single points, in Gaussian bases, on PBE0-D3(BJ) structures, with shared vibrational and spin–orbit terms. CCSD(T) is in a triple-zeta basis, with MP2's correction to quadruple zeta. A member may never have been made. The check that follows covers only the members that are marked as within it. On 16 measured enthalpies of reductive elimination (of H2, CH4, SiH4 or a halogen, mostly from groups 13 and 14), ωB97M-V is off by a mean of 11 kJ/mol (3.7%), and passes the marks that were set beforehand."], "members": [{"member": "Ti(NMe2)3(NiPr2) (Z = NMe2, dimethylamido)", "ωB97M-V": 160.7, "PBE0-D3(BJ)": 170.7, "r²SCAN-D4": 164.3, "ωB97M(2)": 168.7}, {"member": "Ti(NiPr2)4 (Z = NiPr2, diisopropylamido)", "ωB97M-V": 112.2, "PBE0-D3(BJ)": 114.2, "r²SCAN-D4": 111.0, "ωB97M(2)": 118.6}, {"member": "Ti(NiPr2)(OMe)3 (Z = OMe, methoxo)", "ωB97M-V": 156.4, "PBE0-D3(BJ)": 169.5, "r²SCAN-D4": 167.8, "ωB97M(2)": 166.0, "CCSD(T)": 172.1}], "agreement": {"margin": 4.0, "all methods": {"on_each_member's_sign": {"agree": 3, "disagree": 0}, "on_each_pair's_order": {"agree": 2, "disagree": 0, "too_close_to_tell": 1}}, "PBE0-D3(BJ) against ωB97M-V": {"on_each_member's_sign": {"agree": 3, "disagree": 0}, "on_each_pair's_order": {"agree": 2, "disagree": 0, "too_close_to_tell": 1}, "mean_difference": 8.37, "mean_absolute_difference_as_percent_of_the_mean_size": 5.8, "mean_absolute_difference_in_changes_between_members_as_percent_of_their_mean_size": 22.9}, "r²SCAN-D4 against ωB97M-V": {"on_each_member's_sign": {"agree": 3, "disagree": 0}, "on_each_pair's_order": {"agree": 2, "disagree": 0, "too_close_to_tell": 1}, "mean_difference": 4.6, "mean_absolute_difference_as_percent_of_the_mean_size": 3.8, "mean_absolute_difference_in_changes_between_members_as_percent_of_their_mean_size": 26.0}, "ωB97M(2) against ωB97M-V": {"on_each_member's_sign": {"agree": 3, "disagree": 0}, "on_each_pair's_order": {"agree": 2, "disagree": 0, "too_close_to_tell": 1}, "mean_difference": 8.0, "mean_absolute_difference_as_percent_of_the_mean_size": 5.6, "mean_absolute_difference_in_changes_between_members_as_percent_of_their_mean_size": 6.6}}}, {"quantity": "the saddle point's enthalpy over the separate reactants at 298 K, in kJ/mol", "methods_and_checks": ["Single points, in Gaussian bases, on PBE0-D3(BJ) structures, with shared vibrational and spin–orbit terms. CCSD(T) is in a triple-zeta basis, with MP2's correction to quadruple zeta. A member may never have been made. The check that follows covers only the members that are marked as within it. A check on 9 measured activation energies (of β-hydride elimination from alkyls of B, Al and Ga, and of the decay of SiH4, Si2H6 and GeH4) missed its marks, as only 5 gave a saddle in PBE0. With ωB97M-V added for such saddles, 9 of the same cases give one, and ωB97M-V is off by a mean of 10 kJ/mol (6.3%), and most on Si2H6, whose saddle lies under its products. Its changes between like molecules are 83% off, and too few are clear for a verdict."], "members": [{"member": "Ti(NMe2)3(NiPr2) (Z = NMe2, dimethylamido)", "ωB97M-V": 173.5, "PBE0-D3(BJ)": 179.7, "r²SCAN-D4": 172.3, "ωB97M(2)": 175.8}, {"member": "Ti(NiPr2)4 (Z = NiPr2, diisopropylamido)", "ωB97M-V": 194.6, "PBE0-D3(BJ)": 192.2, "r²SCAN-D4": 186.3, "ωB97M(2)": 193.6}, {"member": "Ti(NiPr2)(OMe)3 (Z = OMe, methoxo)", "ωB97M-V": 167.6, "PBE0-D3(BJ)": 176.1, "r²SCAN-D4": 167.6, "ωB97M(2)": 172.5, "CCSD(T)": 173.7}], "agreement": {"margin": 4.0, "all methods": {"on_each_member's_sign": {"agree": 3, "disagree": 0}, "on_each_pair's_order": {"agree": 2, "disagree": 0, "too_close_to_tell": 1}}, "PBE0-D3(BJ) against ωB97M-V": {"on_each_member's_sign": {"agree": 3, "disagree": 0}, "on_each_pair's_order": {"agree": 2, "disagree": 0, "too_close_to_tell": 1}, "mean_difference": 4.1, "mean_absolute_difference_as_percent_of_the_mean_size": 3.2, "mean_absolute_difference_in_changes_between_members_as_percent_of_their_mean_size": 40.4}, "r²SCAN-D4 against ωB97M-V": {"on_each_member's_sign": {"agree": 3, "disagree": 0}, "on_each_pair's_order": {"agree": 3, "disagree": 0}, "mean_difference": -3.17, "mean_absolute_difference_as_percent_of_the_mean_size": 1.8, "mean_absolute_difference_in_changes_between_members_as_percent_of_their_mean_size": 30.7}, "ωB97M(2) against ωB97M-V": {"on_each_member's_sign": {"agree": 3, "disagree": 0}, "on_each_pair's_order": {"agree": 2, "disagree": 0, "too_close_to_tell": 1}, "mean_difference": 2.07, "mean_absolute_difference_as_percent_of_the_mean_size": 1.5, "mean_absolute_difference_in_changes_between_members_as_percent_of_their_mean_size": 21.9}}}]}